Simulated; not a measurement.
{"material": "A free film of polar orthorhombic (Pca2₁) Hf0.5Zr0.5O2 with (111) faces, 5 layers of cations thick, at its crystal's own lattice, with 2 × (F⁻ added on the polarisation's positive face and O replaced by F on its negative one) in the cell", "series": ["A free film of polar orthorhombic (Pca2₁) Hf0.5Zr0.5O2 with (111) faces, 5 layers of cations thick, at its crystal's own lattice. What changes is what cancels the polarisation's bound charge.", "A free film of polar orthorhombic (Pca2₁) Hf0.5Zr0.5O2 with (111) faces, 5 layers of cations thick, at its crystal's own lattice, with n × (F⁻ added on the polarisation's positive face and O replaced by F on its negative one) in the cell. What changes is the number n.", "A free film of a compound in the phase polar orthorhombic (Pca2₁) with (111) faces, 5 layers of cations thick, at its crystal's own lattice, with 2 × (F⁻ added on the polarisation's positive face and O replaced by F on its negative one) in the cell. What changes is the compound."], "method": "Plane-wave PAW DFT in VASP 6.6.1, with static nuclei and a 600 eV cutoff, on a neutral periodic film of Zr10Hf10O38F4 with 14 Å of vacuum and a dipole correction. It was cut from the crystal's r²SCAN+rVV10 structure (indexed on a cell of 5.248, 5.039 and 5.061 Å at 90.0°, 90.2° and 90.0°), with a face of 7.142 × 7.275 Å at 60.9°. Hf and Zr fill alternate planes, which cross the film. Energies are on a 1×2 k-mesh that is shifted off Γ. Levels are on a 2×2 one with Γ, which can miss a band's edge, and so are HSE06's energies, as differences from r²SCAN+rVV10's. One-shot HSE06 is HSE06's energy and levels on r²SCAN+rVV10's orbitals, without self-consistency. There is no vibrational energy, substrate or electrode. The learned potential PET-MAD, with an electrostatic term of ours, relaxed 867 arrangements of a face on 1 cut of the crystal, with the inside held, and then 32 whole films. It also relaxed 1 start made from the forms that like films take at another thickness or strain, in a smaller cell or in a like compound, or from its own with Hf and Zr exchanged. With steps from PET-MAD, r²SCAN+rVV10 relaxed 5 structures, and this is the lowest. The others ended +0.00, +0.52, +0.52 and +0.60 eV from it. No larger cell was searched, and no other phase unless this film or a like one fell into it. Every atom was free, with no symmetry. The other functionals' values are single points on that structure and on its crystal's. By our own marks, a film keeps its phase if at most a twentieth of its middle layers' bonds break, as few are new, and as vectors they lie within 0.35 Å of the crystal's on average. A bond that moves by over 1.2 Å counts as broken. Though it passes these marks, we count 1 of its relaxed structures as having left the phase, since the symmetry, within 0.2 Å and apart from any hydrogen, forbids a polarisation along the crystal's. Though they pass these marks, we count 3 of its relaxed structures as having left the phase, since the middle's polar shift is within 0.1 Å of that in a lower one with such a symmetry.", "known_errors": ["We have no measured energy for this sort of ending.", "The crystals' ionisation energies in HSE06, one-shot or self-consistent, against 9 from photoemission on oxides and GaN: 7% off on average (our mark is 10%), and 3 are too large in size; the changes between them are 71% off (mark 50%), and 24 of 27 go the right way. This missed our marks.", "A search with twice the effort, from another seed, found a lower form, by over 0.02 J/m², in 3 of 34 films with an ending or moved ions that keep their phase. The largest gain was 0.09 J/m², or 8% of their mean surface energy.", "The records give the forms so found, but a film with no such start may have missed as much.", "In PBEsol, Quantum ESPRESSO's energies for each area differ from VASP's by 1.1% on average, in 82 of our bare films.", "On average over the 306 of our bare Hf0.5Zr0.5O2 films that had both, one-shot HSE06 differs from self-consistent HSE06 by 0.2% in the energy for each area, +0.05 eV (+0.6%) in the ionisation energy and +0.13 eV (+2.4%) in the gap."], "doubts": ["Some of these results are doubtful; see the notes after them."], "thickness_at_the_crystal's_density_nm": 1.47, "r²SCAN+rVV10_phase": "Of the 53 bonds that its middle has as cut, it has broken 3, and it has made 2 new. As vectors they lie 0.35 Å from the crystal's. The coordination there is 6.8. So it has left its phase, as it was cut. Of the compound's crystals that we calculated, each turned and strained to fit, the nearest to its middle is monoclinic (P2₁/c), with the atoms a root-mean-square 0.27 Å off, and the next is polar orthorhombic (Pca2₁), at 0.36 Å. That is no close fit.", "energies": {"about": "The film's energy over that of its crystal and the gases, for the area of its two faces, so it's their mean. The cell takes up 4 HF and gives off 2 H2O, as free molecules at 0 K.", "excess_energy_J_per_m2": {"r²SCAN+rVV10": 0.575, "r²SCAN": 0.391, "PBEsol": 0.398, "LDA": 0.496, "one-shot HSE06": 0.398, "spread_as_percent_of_the_main_value": 32}, "the_compound's_usual_phase": "monoclinic (P2₁/c)", "the_film's_energy_over_that_phase's_crystal_and_the_gases_meV_per_cation": {"r²SCAN+rVV10": 201.6, "r²SCAN": 165.5, "PBEsol": 167.9, "LDA": 183.8, "one-shot HSE06": 178.7}, "its_own_crystal's_part_of_that_meV_per_cation": {"r²SCAN+rVV10": 38.7, "r²SCAN": 54.6, "PBEsol": 55.2, "LDA": 43.3, "one-shot HSE06": 66.1}, "energy_of_the_change_from_the_bare_film_eV": {"for": "each pair of charges", "r²SCAN+rVV10": -3.08, "r²SCAN": -2.896, "PBEsol": -2.699, "LDA": -3.1, "one-shot HSE06": -2.543, "methods_agree_on_the_sign": "yes"}}, "r²SCAN+rVV10_stress": {"about": "The film's stress beyond its crystal's, as the mean of its two faces. It's positive where a face would shrink, and x is along the cell's first axis.", "excess_stress_N_per_m": {"xx": 3.3, "yy": 3.3, "xy": -1.24}}, "r²SCAN+rVV10_polarisation": {"the_crystal's_bound_charge_by_formal_charges": "0.87 e on each face of the cell (31 μC/cm²), positive on the bottom", "opposite_charge_of_the_moved_ions_e": 2}, "levels_eV": {"the_top's_vacuum_over_the_bottom's": {"r²SCAN+rVV10": 0.02, "r²SCAN": 0.02, "PBEsol": 0.02, "LDA": 0.02}, "about_the_edges": "Against the vacuum beside each face. The film's own edges are its last filled and first empty levels, wherever in the film they lie.", "the_film's_own_edges": {"r²SCAN+rVV10": {"top": {"ionisation_energy": 6.6, "electron_affinity": 2.29}, "bottom": {"ionisation_energy": 6.58, "electron_affinity": 2.27}, "gap": 4.31}, "one-shot HSE06": {"top": {"ionisation_energy": 7.31, "electron_affinity": 1.81}, "bottom": {"ionisation_energy": 7.29, "electron_affinity": 1.79}, "gap": 5.5}}}, "r²SCAN+rVV10_structure": {"about": "Coordinations are Hoppe's effective ones, with their weighted bond lengths. An anion's charge is Bader's, with its hydrogens'. A face's anions are those down to 1.2 Å under its outer layer of cations.", "space_group_within_0.05_A": "P1", "its_cut_leaves_two_like_faces": false, "the_crystal": {"coordination": 6.8, "bond_A": 2.139, "bader_charge_e": 2.67, "anions": ["4 O on 3 cations at 2.11 Å, -1.33 e", "4 O on 4 cations at 2.18 Å, -1.35 e"]}, "layers_of_cations_from_the_top": {"coordination": [6.0, 6.7, 6.8, 6.7, 6.0], "bond_A": [2.111, 2.147, 2.148, 2.146, 2.109], "bader_charge_e": [2.66, 2.67, 2.67, 2.67, 2.66]}, "spacings_between_them_A": [2.928, 2.875, 2.877, 2.932], "their_changes_from_the_crystal's_percent": [-0.7, -2.5, -2.4, -0.6], "each_face's_anions_and_any_foreign_ones_inside": {"top": ["2 F on 2 cations at 2.16 Å, -0.78 e", "4 O on 3 cations at 2.15 Å, -1.33 e", "2 O on 4 cations at 2.18 Å, -1.33 e"], "bottom": ["2 F on 2 cations at 2.16 Å, -0.78 e", "4 O on 3 cations at 2.15 Å, -1.33 e", "2 O on 4 cations at 2.18 Å, -1.33 e"]}, "cell_A": [[7.142, 0.0, 0.0], [3.541, 6.355, 0.0], [0.0, 0.0, 28.1]], "fractional_positions": {"F": "0.2678 0.2456 0.7517; 0.7497 0.9669 0.7445; 0.4005 0.7867 0.2560; 0.8718 0.5102 0.2483", "O": "0.3272 0.8495 0.7354; 0.8236 0.3077 0.7315; 0.1494 0.6321 0.7207; 0.6947 0.6736 0.6929; 0.5082 0.2591 0.6779; 0.1549 0.1506 0.6752; 0.9302 0.9316 0.6508; 0.4033 0.6558 0.6408; 0.0161 0.5212 0.6359; 0.4981 0.9726 0.6278; 0.8016 0.3301 0.6201; 0.3507 0.3623 0.5843; 0.8113 0.8387 0.5726; 0.1380 0.9583 0.5714; 0.5531 0.6309 0.5478; 0.9873 0.4099 0.5474; 0.6805 0.2111 0.5337; 0.3905 0.0613 0.5286; 0.1490 0.6732 0.5214; 0.9968 0.0703 0.4784; 0.7455 0.6902 0.4706; 0.4633 0.5350 0.4673; 0.1458 0.3481 0.4554; 0.5850 0.1239 0.4530; 0.3310 0.9071 0.4282; 0.0011 0.7899 0.4272; 0.7963 0.3818 0.4155; 0.3338 0.4198 0.3809; 0.6508 0.7697 0.3723; 0.1273 0.2238 0.3650; 0.7421 0.0969 0.3599; 0.2101 0.8204 0.3490; 0.9897 0.5929 0.3251; 0.6320 0.4891 0.3211; 0.4545 0.0705 0.3083; 0.9874 0.1209 0.2785; 0.3277 0.4338 0.2686; 0.8164 0.8985 0.2657", "Hf": "0.0123 0.9839 0.7134; 0.0098 0.4503 0.7057; 0.6920 0.6469 0.6074; 0.6685 0.1462 0.6063; 0.3502 0.3467 0.5053; 0.3191 0.8443 0.5026; 0.9998 0.0551 0.4024; 0.9796 0.5447 0.4016; 0.6671 0.7446 0.2984; 0.6576 0.2154 0.2949", "Zr": "0.4886 0.5286 0.7057; 0.4799 0.9990 0.7021; 0.1644 0.1994 0.5985; 0.1459 0.6896 0.5980; 0.8231 0.9010 0.4978; 0.7978 0.3999 0.4952; 0.4758 0.5973 0.3943; 0.4542 0.0966 0.3931; 0.1362 0.2925 0.2943; 0.1346 0.7599 0.2865"}}, "notes_on_the_results": {"doubts": ["This film has left the phase that it was cut from, so its values are those of what it became, and its energy for each area isn't that phase's surface energy. "]}, "run_times": ["a crystal's r²SCAN+rVV10 relaxation in VASP, with steps from PET-MAD, 5 runs (12 to 24 atoms): 246 to 776 s each on 16 vCPUs (AMD EPYC, Intel Xeon).", "a search of the faces with the learned potential PET-MAD, 5 runs (60 to 62 atoms): 336 to 589 s each on 16 vCPUs (AMD EPYC).", "a film's r²SCAN+rVV10 relaxation in VASP, with steps from PET-MAD, 8 runs (60 to 62 atoms): 711 to 1,210 s each on 16 vCPUs (AMD EPYC, Intel Xeon).", "relaxations with the learned potential PET-MAD, 3 runs (60 to 62 atoms): 57 to 122 s each on 8 vCPUs (AMD EPYC, Intel Xeon).", "a film's single points in VASP, in r²SCAN+rVV10, r²SCAN, PBEsol and the LDA, with Bader's charges by critic2, 2 runs (60 to 62 atoms): 1,193 to 1,314 s each on 16 vCPUs (AMD EPYC).", "a film's one-shot HSE06 single point in VASP, after one in r²SCAN+rVV10, 2 runs (60 to 62 atoms): 1,183 to 2,021 s each on 16 vCPUs (AMD EPYC, Intel Xeon).", "a crystal's single points in VASP, in r²SCAN+rVV10, r²SCAN, PBEsol and the LDA, with Bader's charges by critic2 (12 atoms): 248 s on 8 vCPUs (AMD EPYC).", "a crystal's one-shot HSE06 single point in VASP, after one in r²SCAN+rVV10, 3 runs (12 atoms): 174 to 248 s each on 8 vCPUs (AMD EPYC).", "a crystal's single points in VASP, in r²SCAN+rVV10, r²SCAN, PBEsol and the LDA, with Bader's charges by critic2, 2 runs (12 atoms): 169 to 322 s each on 16 vCPUs (AMD EPYC).", "a molecule's r²SCAN+rVV10 relaxation in VASP, and its single points in the other functionals, 2 runs (2 to 3 atoms): 457 to 496 s each on 16 vCPUs (AMD EPYC)."]}